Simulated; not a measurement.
{"formula": "TiFeNiRh", "space_group": "Pmmm", "property": "magnetic ground state among collinear orders", "method": {"name": "r²SCAN", "program": "dft", "known_error": "On metals of V to Ni other than oxides and halides in our tests, it told rightly whether a magnet has a net moment or is an antiferromagnet in 82 of 96, made strong magnets' net moments 14% too large on average, and gave moments to 13 of 22 that have no magnetic order. Its competing phases and elements may have used any of our builds. Put on one zero, their energies agreed within 0.13 meV per atom in nine of ten, but about one magnetic run in fifty ended in another state."}, "notes": ["The moments are spins alone, and a site's is that within a sphere whose radius is about 0.4 of its atom's shortest bond.", "Moments that are too large can reverse the polarisation's sign, as they do in iron.", "r²SCAN puts the magnetic metals Cr, Fe and Co too low in energy beside many of their compounds, so one that has been made can seem unstable, most of all where that element is among its competing phases.", "In our tests r²SCAN made most magnetic metals' net moments too large, a few by over half. A weak moment can be several times too large, and even a large one may not be real."], "caution": "Some of these results are doubtful; see the notes after them.", "structure": {"cell": {"a": 3.598, "b": 3.698, "c": 3.861}, "sites": [["Ti", "1a", 0, 0, 0], ["Fe", "1g", 0, 0.5, 0.5], ["Ni", "1d", 0.5, 0, 0.5], ["Rh", "1f", 0.5, 0.5, 0]], "relaxed_in": "r²SCAN", "starting_structure": "a calculated one from the Alexandria database"}, "values": {"magnetic_order": "ferrimagnetic", "kind_of_order_is_decided_in_this_method": true, "net_moment_μB_per_formula_unit": 2.74, "magnetisation_T": 0.62, "site_moments_μB": {"Ti": -0.51, "Fe": 2.83, "Ni": 0.43, "Rh": 0.31}, "spin_polarisation_at_fermi_level_percent": -79, "list_of_orders": [{"order": "parallel spins on Fe with Ti opposed", "energy_meV_per_magnetic_atom": 0}, {"order": "spins opposed in none of the Fe–Fe pairs at 3.61 Å, none at 3.70 Å and half at 3.85 Å", "energy_meV_per_magnetic_atom": 84}, {"order": "spins opposed in none of the Fe–Fe pairs at 3.61 Å, none at 3.70 Å and all at 3.85 Å", "energy_meV_per_magnetic_atom": 141}, {"order": "spins opposed in none of the Fe–Fe pairs at 3.61 Å, all at 3.70 Å and all at 3.85 Å", "energy_meV_per_magnetic_atom": 165}, {"order": "spins opposed in all of the Fe–Fe pairs at 3.61 Å, none at 3.70 Å and none at 3.85 Å", "energy_meV_per_magnetic_atom": 217}]}, "ground_state": {"method": "r²SCAN", "program": "dft", "energy_above_hull_meV_per_atom": 60}, "notes_on_the_results": {"notes": ["By their coarse meshes of k-points, the list's energies can be several meV off.", "The polarisation is averaged over about 0.1 eV, and is negative since it favours the minority spin.", "This is the lowest state found from 11 collinear starts. The list's distances and energies, per Fe, are from rougher runs with fewer k-points, on the structure relaxed from parallel spins. With the two compared states relaxed and with the full k-points, the best other state of short period whose large spins aren't parallel (spins opposed in none of the pairs at 3.61 Å, none at 3.70 Å and all at 3.85 Å) lies 137 meV per Fe higher. An order that turns over less often, as with two layers up and two down, or unevenly, as with one spin in four, lies closer to parallel spins, at +84 meV per Fe in the rougher runs, but isn't counted as the best other state. The list leaves out further states, from +209 up."]}}